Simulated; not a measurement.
{"formula": "SrTeSe2", "space_group": "Pm", "property": "point defect", "of": {"defect": "Sr vacancy", "site": ["Sr", "1a", 0, 0, 0]}, "method": {"name": "r²SCAN+rVV10 supercell at one k-point, searched from several starting structures in PBEsol, corrected for its size, and set against HSE06's band edges", "program": "VASP 6.6.1, with our DFT code for the band edges and the permittivity, and pydefect 0.10.1 for the correction"}, "notes": ["Charges from +2 to −4 were calculated, in a supercell of 48 atoms whose images lie 11.5 Å apart. There, at one mean-value k-point, away from Γ, VASP relaxed 18 defect structures with PBEsol, and then, with r²SCAN+rVV10, the best at each charge that the defect held. A relaxation stops, often at its first step in the second functional, once it is predicted to gain under 4 meV more in the first or 8 meV in the second, and that gain is counted. One that runs out of steps may have up to 50 meV left. The size correction (after Kumagai and Oba) uses a static permittivity of 9 to 41 by axis. Of two sites it is on the one that is lowest at a charge of 0, by 0.10 eV in PBEsol. Its other charges were started only there, and on another site its levels may differ.", "Two or more of the vacancy's holes can bond the anions around it in many ways, and the search began from few of those. In our tests on cations' vacancies a wider one lowered some states by over 1 eV, and changed the stable charges of 25 of 38, mostly by adding a positive one low in the gap. So at the charges that hold that many holes the energy may be too high, and a stable charge or a level may be missing or wrong. Whether a charge more positive than −1 is stable isn't known, since that turns on an energy that this method can't give.", "The remaining notes are on the crystal's structure and ground state.", "Without spin–orbit coupling, a narrow gap in r²SCAN+rVV10 of a compound of Sb, Te, Hg or Tl can be too wide as well as too narrow.", "With spin–orbit coupling a gap in r²SCAN+rVV10 is usually too narrow, so it needn't be nearer the real one than the gap without."], "caution": "Some of these results are doubtful; see the notes after them.", "structure": {"cell": {"a": 4.434, "b": 7.746, "c": 7.077, "beta": 92.34}, "sites": [["Sr", "1a", 0, 0, 0], ["Sr", "1b", 0.0126, 0.5, 0.3013], ["Te", "1a", 0.2559, 0, 0.4734], ["Te", "1b", 0.3258, 0.5, 0.8731], ["Se", "2c", -0.0094, 0.25, 0.6492], ["Se", "2c", 0.5133, 0.2546, 0.1405]], "relaxed_in": "r²SCAN+rVV10", "starting_structure": "a calculated one from the Alexandria database"}, "values": {"host_band_gap_eV": 0.94, "stable_charges": [-1, -2], "further_charges_may_be_stable": true, "transition_levels": [{"charges": "-1/-2", "above_valence_band_eV": null, "below_conduction_band_eV": null}], "formation_energy_with_fermi_level_at_valence_band_top_eV": {"-1": null, "-2": 1.54, "-3": 2.91, "-4": 4.31}, "formation_energy_with_fermi_level_in_mid_gap_eV": 0.61, "growth_for_these_energies": {"favours_the_defect": "most", "chemical_potentials_from_elements_at_0_K_eV": {"Sr": -4.68}, "in_equilibrium_with": ["the phases into which the crystal would decompose, in its place", "elemental Te", "solid SrSe from the Materials Project", "solid SrTeSe₃ (structure by analogy)"]}}, "ground_state": {"method": "r²SCAN+rVV10", "program": "our DFT code", "energy_above_hull_meV_per_atom": 56, "magnetic_order": "none"}, "notes_on_the_results": {"notes": ["Aligned by the mean electrostatic potential, HSE06's valence-band top lies 0.21 eV below r²SCAN+rVV10's, and its conduction-band bottom 0.14 eV above r²SCAN+rVV10's, whose gap is 0.59 eV with the supercell's settings. These values leave out spin–orbit coupling, which narrows the ground state's gap by 0.12 eV. Unless it is said below, a deep level stays put while those edges move, so its depth changes by that edge's shift.", "The level (−1/−2) isn't settled: at a charge of −1, its hole might trap itself in so polar a crystal, and no distortion that would trap it was calculated. It isn't known whether the defect can turn positive.", "At a charge of −2, its 6 nearest Se (at first 3.12 to 3.15 Å away) move by under 0.05 Å on average, and its nearest Te (at first 3.49 Å away) moves about 0.35 Å inwards.", "These energies put the crystal 56 meV per atom above its competing phases of other formulas, so it is taken as level with them, which narrows the chemical potentials' range or fixes them.", "These further numbers aren't settled. With a calculated band mass of 0.51 free-electron masses, a hydrogen-like model would bind the hole at a charge of −1 by roughly 0.049 eV.", "These numbers aren't settled, and are only for information. With the Fermi level at the valence-band top, the formation energy came out at 1.48 eV or less at a charge of 0 and 1.49 eV or less at −1. A bound isn't a run's energy, but that of the next charge with a weakly bound carrier added.", "With the Fermi level less than 0.17 eV below the conduction-band bottom its energy is below zero, so it would form until it had pushed the Fermi level back. No growth is in equilibrium with so unstable a crystal. Its own atoms' chemical potentials are on average 0.06 eV higher than those that are used, and one element's may be many times that, which would shift the formation energies, but not the levels.", "At a charge of −3 and −4, where it isn't stable, the last carriers may be the band's own, which only so small a cell holds near the defect. The size correction reaches 1.6 eV, so the energy at a charge of −4 is less sure."], "on_the_method": {"known_error": "This sort of defect wasn't checked systematically, but donors' levels deeper than 0.1 eV were 0.4 eV from measured ones on average, and anion vacancies' 0.6 eV; formation energies were 0.5 eV off for Schottky and Frenkel pairs, nearly all in halides, and a like calculation of neutral oxygen vacancies was 0.8 eV off."}}, "run_times": {"this_property": ["Our DFT code, r²SCAN single point, 2 runs (8 atoms): 14 s (45 k-points) and 21 s (168 k-points) on 4 vCPUs (AMD EPYC).", "Our DFT code, r²SCAN single point with band energies (8 atoms, 90 k-points, bands at 176 k-points): 17 s on 16 vCPUs (AMD EPYC).", "Our DFT code, r²SCAN single point with band energies, 2 runs (8 atoms, 90 k-points): 19 s (bands at 20 k-points) and 25 s (bands at 30 k-points) on 4 vCPUs (AMD EPYC).", "Our DFT code, HSE06 single point with band energies (8 atoms, 72 k-points, bands at 4 k-points): 2.3 min on 16 vCPUs (AMD EPYC).", "Our DFT code, r²SCAN single point with band energies (8 atoms, 84 k-points, bands at 4 k-points): 17 s on 4 vCPUs (Intel Xeon).", "Our DFT code, r²SCAN DFPT Γ-point phonons, permittivity and Born charges with their ground state (8 atoms, 90 k-points, 420-point k-mesh for the density and further k-points of its own for the field's response): 90 s on 16 vCPUs (AMD EPYC).", "pydefect, finite-size charge corrections, 17 runs: 2 to 3 s each on 4 vCPUs, summing to 36 s.", "Its runs, timed or not, include those on the perfect crystal, and any on an element, but not those behind its hull of competing phases."]}}